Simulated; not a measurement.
{"formula": "Rb2TlSb", "space_group": "P2_1/m", "property": "band gap", "method": {"name": "HSE06, without phonons or spin–orbit coupling, but for the values that name the coupling", "program": "dft", "known_error": "In our tests on 27 semiconductors to which it gave under 1 eV, HSE06 missed the measured gap by 0.2 eV on average."}, "notes": ["HSE06's band edges were sought on its k-mesh, at points where the ground state's bands lie at or near their edges, and where its own levels pointed to a narrower gap. So a place that symmetry doesn't fix is usually taken from those bands, and is only rough.", "The change that spin–orbit coupling makes to the gap is from HSE06 made self-consistent with it.", "In our tests on 16 gaps under 4 eV, HSE06 with the coupling was 0.2 eV narrower than measured on average, and it can be 1 eV narrower in an ionic crystal.", "Coordinates of k are in the reciprocal axes of the conventional cell."], "structure": {"cell": {"a": 7.374, "b": 4.733, "c": 10.482, "beta": 109.55}, "sites": [["Rb", "2e", 0.2119, 0.25, 0.4254], ["Rb", "2e", 0.7318, 0.25, 0.927], ["Tl", "2e", 0.643, 0.25, 0.2818], ["Sb", "2e", 0.1529, 0.25, 0.7834]], "relaxed_in": "r²SCAN+rVV10", "starting_structure": "a calculated one from the Alexandria database"}, "values": {"band_gap_eV": 0.89, "gap_type": "indirect, but nearly direct", "valence_top_at": "near k = (0.32, 0.04, −0.04)", "conduction_bottom_at": "near k = (0.3, 0, −0.15)", "least_direct_gap_eV": 0.9, "least_direct_gap_at": "near k = (0.3, 0, −0.15)", "band_gap_with_spin_orbit_eV": 0.81, "least_direct_gap_with_spin_orbit_eV": 0.82}, "ground_state": {"method": "r²SCAN+rVV10", "program": "dft", "energy_above_hull_meV_per_atom": 0, "band_gap_eV": 0.65, "band_gap_with_spin_orbit_eV": 0.59, "magnetic_order": "none"}, "notes_on_the_results": {"notes": ["At their nearest, the two edges' k-points lie 0.10 Å⁻¹ apart.", "The coupling changes the ground state's gap by at most a third, and on average narrows its direct gaps by under a third of the least one, so the bands are taken not to be inverted by it."]}, "run_times": {"this_property": ["HSE06 single point with band energies, 3 runs (8 atoms, bands at 10 k-points): from 13 s (12 k-points) to 22 s (50 k-points) on 16 vCPUs (AMD EPYC), summing to 56 s.", "HSE06+SOC single point with band energies (8 atoms, 30 k-points, bands at 2 k-points): 1.8 min on 16 vCPUs (AMD EPYC).", "Together these used 43 vCPU-minutes."]}}